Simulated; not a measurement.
{"formula": "Ca4GeS5", "space_group": "I4", "property": "second-order optical susceptibility", "method": {"name": "r²SCAN perturbation theory to third order, for the electrons at low frequency with the ions held", "program": "The DFT code, with our own scripts for the figures over directions", "known_error": "In our tests on 17 crystals with gaps over 1.5 eV in r²SCAN, a main entry was typically 15% from the one measured with infrared light and at worst 3 times it, in NaNO₂, and small entries were far rougher."}, "notes": ["The response has local fields but no excitons, and keeps r²SCAN's own gap, which is about 2.5 eV on its k-mesh, though a mesh can miss the band edges.", "d is half of χ⁽²⁾, in Voigt's notation with x, y and z along a, b and c. Symmetry, and Kleinman's at low frequency, gives the entries that aren't listed, and all change sign in the inverted crystal.", "A powder's d is Kurtz and Perry's root mean square over orientations, which ignores phase matching. The largest d is a size, without its sign.", "Miller's ratio is the powder's d over the cube of the mean linear susceptibility.", "The remaining notes are on the crystal's structure and ground state.", "The gap in r²SCAN is typically 20 to 30% too narrow, by our tests."], "structure": {"cell": {"a": 8.962, "c": 5.683}, "sites": [["Ca", "8c", 0.1016, 0.3004, 0], ["Ge", "2a", 0, 0, 0.4717], ["S", "2a", 0, 0, 0.0505], ["S", "8c", 0.0996, 0.2984, 0.4984]], "relaxed_in": "r²SCAN", "starting_structure": "a calculated one from the Alexandria database"}, "values": {"powder_d_pm_per_V": 11.2, "largest_d_with_pump_and_harmonic_polarised_alike_pm_per_V": 20.3, "light_polarised_for_that_d": "along c", "d_pm_per_V": {"d33": 20.3, "d31": 5.11}, "refractive_indices_for_light_polarised": {"across c": 2.386, "along c": 2.373}, "miller_ratio_pm_per_V": 0.11}, "ground_state": {"method": "r²SCAN", "program": "dft", "energy_above_hull_meV_per_atom": 54, "magnetic_order": "none"}, "run_times": {"this_property": ["r²SCAN DFPT Raman tensors and χ⁽²⁾ with their ground state (10 atoms, 4×4×4 k-mesh, 7×7×7 k-mesh for the density and further k-points of its own for the field's response): 4.6 min on 16 vCPUs (Intel Xeon)."]}}